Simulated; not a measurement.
{"series": "A free film of a compound in the phase monoclinic (P2₁/c) with (001) faces, 5 layers of cations thick, at its crystal's own lattice, bare", "what_changes": "the compound", "about": "These values are gathered from the members' own records, and the series may have further members that aren't given here. A pair of members is compared in the methods that have both. The methods disagree on it if two put it in opposite orders, each by more than any stated margin, and it's otherwise too close to tell if one is within that margin. Signs are counted likewise. A percentage is null where the mean size is within the margin. Agreement between methods doesn't show that they're right.", "quantities": [{"quantity": "the mean surface energy of its two faces, in J/m²", "methods_and_checks": ["Single points, in VASP unless another code is named, on r²SCAN+rVV10 structures that the learned potential PET-MAD searched, at 0 K with static nuclei. One-shot HSE06 is HSE06's energy and levels on r²SCAN+rVV10's orbitals, without self-consistency. r²SCAN+rVV10's bare surface energies, as means over Wulff shapes, against 17 measured on oxides, nearly all by calorimetry on powders: 28% off on average (our mark is 25%), and 7 are too large in size; the changes between them are 79% off (mark 50%), and 37 of 49 go the right way. This missed our marks. The measurements disagree too: monoclinic ZrO2 has 3.45 J/m² by its heat of solution (Radha et al., 2009), and 1.93 by that of adsorbing water (Drazin and Castro, 2015). r²SCAN+rVV10's shifts of the outer atoms, against 18 from diffraction on TiO2, Al2O3, MgO and ZnO: 64% off on average (our mark is 40%), and 12 are too large in size; 16 of 18 have the right sign. This missed our marks. A search with twice the effort, from another seed, found a lower form, by over 0.02 J/m², in 0 of 40 bare films that keep their phase. The largest gain was 0.00 J/m², or 0% of their mean surface energy. The records give the forms so found, but a film with no such start may have missed as much."], "members": [{"member": "HfO2", "r²SCAN+rVV10": 2.025, "r²SCAN": 1.761, "PBEsol": 1.694, "LDA": 1.982, "one-shot HSE06": 1.611, "HSE06": 1.607}, {"member": "ZrO2", "r²SCAN+rVV10": 1.815, "r²SCAN": 1.572, "PBEsol": 1.541, "LDA": 1.832, "one-shot HSE06": 1.47, "HSE06": 1.471}, {"member": "Hf0.5Zr0.5O2", "r²SCAN+rVV10": 1.915, "r²SCAN": 1.662, "PBEsol": 1.614, "LDA": 1.902, "one-shot HSE06": 1.538, "HSE06": 1.536}], "agreement": {"margin": 0.02, "all methods": {"on_each_member's_sign": {"agree": 3, "disagree": 0}, "on_each_pair's_order": {"agree": 3, "disagree": 0}}, "r²SCAN against r²SCAN+rVV10": {"on_each_member's_sign": {"agree": 3, "disagree": 0}, "on_each_pair's_order": {"agree": 3, "disagree": 0}, "mean_difference": -0.253, "mean_absolute_difference_as_percent_of_the_mean_size": 13.2, "mean_absolute_difference_in_changes_between_members_as_percent_of_their_mean_size": 10.0}, "PBEsol against r²SCAN+rVV10": {"on_each_member's_sign": {"agree": 3, "disagree": 0}, "on_each_pair's_order": {"agree": 3, "disagree": 0}, "mean_difference": -0.302, "mean_absolute_difference_as_percent_of_the_mean_size": 15.7, "mean_absolute_difference_in_changes_between_members_as_percent_of_their_mean_size": 27.1}, "LDA against r²SCAN+rVV10": {"on_each_member's_sign": {"agree": 3, "disagree": 0}, "on_each_pair's_order": {"agree": 3, "disagree": 0}, "mean_difference": -0.013, "mean_absolute_difference_as_percent_of_the_mean_size": 1.3, "mean_absolute_difference_in_changes_between_members_as_percent_of_their_mean_size": 28.6}, "one-shot HSE06 against r²SCAN+rVV10": {"on_each_member's_sign": {"agree": 3, "disagree": 0}, "on_each_pair's_order": {"agree": 3, "disagree": 0}, "mean_difference": -0.379, "mean_absolute_difference_as_percent_of_the_mean_size": 19.7, "mean_absolute_difference_in_changes_between_members_as_percent_of_their_mean_size": 32.9}, "HSE06 against r²SCAN+rVV10": {"on_each_member's_sign": {"agree": 3, "disagree": 0}, "on_each_pair's_order": {"agree": 3, "disagree": 0}, "mean_difference": -0.38, "mean_absolute_difference_as_percent_of_the_mean_size": 19.8, "mean_absolute_difference_in_changes_between_members_as_percent_of_their_mean_size": 35.2}}}, {"quantity": "the film's energy over the compound's usual crystal, in meV per cation", "methods_and_checks": ["Single points, in VASP unless another code is named, on r²SCAN+rVV10 structures that the learned potential PET-MAD searched, at 0 K with static nuclei. One-shot HSE06 is HSE06's energy and levels on r²SCAN+rVV10's orbitals, without self-consistency. r²SCAN+rVV10's bare surface energies, as means over Wulff shapes, against 17 measured on oxides, nearly all by calorimetry on powders: 28% off on average (our mark is 25%), and 7 are too large in size; the changes between them are 79% off (mark 50%), and 37 of 49 go the right way. This missed our marks. The measurements disagree too: monoclinic ZrO2 has 3.45 J/m² by its heat of solution (Radha et al., 2009), and 1.93 by that of adsorbing water (Drazin and Castro, 2015). r²SCAN+rVV10's shifts of the outer atoms, against 18 from diffraction on TiO2, Al2O3, MgO and ZnO: 64% off on average (our mark is 40%), and 12 are too large in size; 16 of 18 have the right sign. This missed our marks. A search with twice the effort, from another seed, found a lower form, by over 0.02 J/m², in 0 of 40 bare films that keep their phase. The largest gain was 0.00 J/m², or 0% of their mean surface energy. The records give the forms so found, but a film with no such start may have missed as much."], "members": [{"member": "HfO2", "r²SCAN+rVV10": 666.3, "r²SCAN": 579.6, "PBEsol": 557.6, "LDA": 652.3, "one-shot HSE06": 530.3, "HSE06": 528.9}, {"member": "ZrO2", "r²SCAN+rVV10": 608.3, "r²SCAN": 526.9, "PBEsol": 516.3, "LDA": 614.0, "one-shot HSE06": 492.6, "HSE06": 492.9}, {"member": "Hf0.5Zr0.5O2", "r²SCAN+rVV10": 636.4, "r²SCAN": 552.4, "PBEsol": 536.2, "LDA": 632.1, "one-shot HSE06": 510.8, "HSE06": 510.1}], "agreement": {"margin": 3.0, "all methods": {"on_each_member's_sign": {"agree": 3, "disagree": 0}, "on_each_pair's_order": {"agree": 3, "disagree": 0}}, "r²SCAN against r²SCAN+rVV10": {"on_each_member's_sign": {"agree": 3, "disagree": 0}, "on_each_pair's_order": {"agree": 3, "disagree": 0}, "mean_difference": -84.0, "mean_absolute_difference_as_percent_of_the_mean_size": 13.2, "mean_absolute_difference_in_changes_between_members_as_percent_of_their_mean_size": 9.1}, "PBEsol against r²SCAN+rVV10": {"on_each_member's_sign": {"agree": 3, "disagree": 0}, "on_each_pair's_order": {"agree": 3, "disagree": 0}, "mean_difference": -100.0, "mean_absolute_difference_as_percent_of_the_mean_size": 15.7, "mean_absolute_difference_in_changes_between_members_as_percent_of_their_mean_size": 28.8}, "LDA against r²SCAN+rVV10": {"on_each_member's_sign": {"agree": 3, "disagree": 0}, "on_each_pair's_order": {"agree": 3, "disagree": 0}, "mean_difference": -4.2, "mean_absolute_difference_as_percent_of_the_mean_size": 1.3, "mean_absolute_difference_in_changes_between_members_as_percent_of_their_mean_size": 34.0}, "one-shot HSE06 against r²SCAN+rVV10": {"on_each_member's_sign": {"agree": 3, "disagree": 0}, "on_each_pair's_order": {"agree": 3, "disagree": 0}, "mean_difference": -126.0, "mean_absolute_difference_as_percent_of_the_mean_size": 19.7, "mean_absolute_difference_in_changes_between_members_as_percent_of_their_mean_size": 35.0}, "HSE06 against r²SCAN+rVV10": {"on_each_member's_sign": {"agree": 3, "disagree": 0}, "on_each_pair's_order": {"agree": 3, "disagree": 0}, "mean_difference": -126.0, "mean_absolute_difference_as_percent_of_the_mean_size": 19.8, "mean_absolute_difference_in_changes_between_members_as_percent_of_their_mean_size": 37.9}}}, {"quantity": "the film's gap, in eV", "methods_and_checks": ["Single points, in VASP unless another code is named, on r²SCAN+rVV10 structures that the learned potential PET-MAD searched, at 0 K with static nuclei. One-shot HSE06 is HSE06's energy and levels on r²SCAN+rVV10's orbitals, without self-consistency. The crystals' ionisation energies in HSE06, one-shot or self-consistent, against 9 from photoemission on oxides and GaN: 7% off on average (our mark is 10%), and 3 are too large in size; the changes between them are 71% off (mark 50%), and 24 of 27 go the right way. This missed our marks. A search with twice the effort, from another seed, found a lower form, by over 0.02 J/m², in 0 of 40 bare films that keep their phase. The largest gain was 0.00 J/m², or 0% of their mean surface energy. The records give the forms so found, but a film with no such start may have missed as much. One-shot gaps are wider than self-consistent ones by 10% in TiO2, 32% in CeO2, and within 5% of them in our other compounds that had both."], "members": [{"member": "HfO2", "r²SCAN+rVV10": 4.18, "one-shot HSE06": 5.39, "HSE06": 5.26}, {"member": "ZrO2", "r²SCAN+rVV10": 3.95, "one-shot HSE06": 5.15, "HSE06": 5.03}, {"member": "Hf0.5Zr0.5O2", "r²SCAN+rVV10": 3.92, "one-shot HSE06": 5.13, "HSE06": 5.01}], "agreement": {"margin": 0.05, "all methods": {"on_each_member's_sign": {"agree": 3, "disagree": 0}, "on_each_pair's_order": {"agree": 2, "disagree": 0, "too_close_to_tell": 1}}, "one-shot HSE06 against r²SCAN+rVV10": {"on_each_member's_sign": {"agree": 3, "disagree": 0}, "on_each_pair's_order": {"agree": 2, "disagree": 0, "too_close_to_tell": 1}, "mean_difference": 1.21, "mean_absolute_difference_as_percent_of_the_mean_size": 30.0, "mean_absolute_difference_in_changes_between_members_as_percent_of_their_mean_size": 3.8}, "HSE06 against r²SCAN+rVV10": {"on_each_member's_sign": {"agree": 3, "disagree": 0}, "on_each_pair's_order": {"agree": 2, "disagree": 0, "too_close_to_tell": 1}, "mean_difference": 1.08, "mean_absolute_difference_as_percent_of_the_mean_size": 27.0, "mean_absolute_difference_in_changes_between_members_as_percent_of_their_mean_size": 3.8}}}, {"quantity": "the crystal's ionisation energy through the film's faces, as their mean, in eV", "methods_and_checks": ["Single points, in VASP unless another code is named, on r²SCAN+rVV10 structures that the learned potential PET-MAD searched, at 0 K with static nuclei. One-shot HSE06 is HSE06's energy and levels on r²SCAN+rVV10's orbitals, without self-consistency. The crystals' ionisation energies in HSE06, one-shot or self-consistent, against 9 from photoemission on oxides and GaN: 7% off on average (our mark is 10%), and 3 are too large in size; the changes between them are 71% off (mark 50%), and 24 of 27 go the right way. This missed our marks. A search with twice the effort, from another seed, found a lower form, by over 0.02 J/m², in 0 of 40 bare films that keep their phase. The largest gain was 0.00 J/m², or 0% of their mean surface energy. The records give the forms so found, but a film with no such start may have missed as much. One-shot gaps are wider than self-consistent ones by 10% in TiO2, 32% in CeO2, and within 5% of them in our other compounds that had both."], "members": [{"member": "HfO2", "r²SCAN+rVV10": 7.78, "one-shot HSE06": 8.52, "HSE06": 8.5}, {"member": "ZrO2", "r²SCAN+rVV10": 7.62, "one-shot HSE06": 8.35, "HSE06": 8.33}, {"member": "Hf0.5Zr0.5O2", "r²SCAN+rVV10": 7.69, "one-shot HSE06": 8.43, "HSE06": 8.41}], "agreement": {"margin": 0.05, "all methods": {"on_each_member's_sign": {"agree": 3, "disagree": 0}, "on_each_pair's_order": {"agree": 3, "disagree": 0}}, "one-shot HSE06 against r²SCAN+rVV10": {"on_each_member's_sign": {"agree": 3, "disagree": 0}, "on_each_pair's_order": {"agree": 3, "disagree": 0}, "mean_difference": 0.737, "mean_absolute_difference_as_percent_of_the_mean_size": 9.6, "mean_absolute_difference_in_changes_between_members_as_percent_of_their_mean_size": 6.2}, "HSE06 against r²SCAN+rVV10": {"on_each_member's_sign": {"agree": 3, "disagree": 0}, "on_each_pair's_order": {"agree": 3, "disagree": 0}, "mean_difference": 0.717, "mean_absolute_difference_as_percent_of_the_mean_size": 9.3, "mean_absolute_difference_in_changes_between_members_as_percent_of_their_mean_size": 6.2}}}, {"quantity": "the mean surface stress, in N/m", "methods_and_checks": ["Single points, in VASP unless another code is named, on r²SCAN+rVV10 structures that the learned potential PET-MAD searched, at 0 K with static nuclei. One-shot HSE06 is HSE06's energy and levels on r²SCAN+rVV10's orbitals, without self-consistency. It hasn't been checked against measurements. A search with twice the effort, from another seed, found a lower form, by over 0.02 J/m², in 0 of 40 bare films that keep their phase. The largest gain was 0.00 J/m², or 0% of their mean surface energy. The records give the forms so found, but a film with no such start may have missed as much."], "members": [{"member": "HfO2", "r²SCAN+rVV10": 3.67}, {"member": "ZrO2", "r²SCAN+rVV10": 3.52}, {"member": "Hf0.5Zr0.5O2", "r²SCAN+rVV10": 3.58}]}]}